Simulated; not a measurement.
{"formula": "Ge3O4", "space_group": "Pbam", "property": "large polarons", "method": {"name": "r²SCAN, by Fröhlich's model and Feynman's solution of it, from the band masses, the Born charges and the vibrations at Γ", "program": "dft", "known_error": "In our tests on six simple semiconductors and halides, the electrons' coupling lay within 20% of the value that follows from measurements in five (listed by Devreese, arXiv:cond-mat/0004497) and was half of it in CuCl (whose measured phonon we took from memory), and holes, edges of d or f bands and compounds of Pb, Bi or Po weren't tested."}, "notes": ["Masses are in electron masses, at the polar phonons' energy from each band edge, and α is the Fröhlich coupling. The model leaves out short-range forces, which can trap a carrier whatever its α.", "Here k is in the reciprocal vectors of the cell that is given.", "The remaining notes are on the crystal's structure and ground state.", "The gap in r²SCAN is typically 20 to 30% too narrow, by our tests."], "caution": "The crystal's structure or ground state is in some doubt; see the notes after the results.", "values": {"electron_frohlich_coupling": 1.95, "electron_polaron_binding_meV": 130, "electron_polaron_mass_m_e": 1.2, "hole_frohlich_coupling": 2.43, "hole_polaron_binding_meV": 162, "hole_polaron_mass_m_e": 2.2, "mean_longitudinal_polar_phonon_meV": 65}, "structure": {"cell": {"a": 8.448, "b": 7.383, "c": 2.903}, "sites": [["Ge", "2a", 0, 0, 0], ["Ge", "4h", 0.1616, 0.3553, 0.5], ["O", "4g", 0.1638, 0.1777, 0], ["O", "4h", 0.1014, 0.8758, 0.5]], "relaxed_in": "r²SCAN", "starting_structure": "a guess, made by putting other elements into another crystal's structure, and relaxing or resizing it with learned potentials"}, "ground_state": {"method": "r²SCAN", "program": "dft", "energy_above_hull_meV_per_atom": 173, "magnetic_order": "none"}, "notes_on_the_results": {"notes": ["ε∞ is 5.03 and ε₀ is 14.0, and 1/ε∞ − 1/ε₀, as a mean over directions, is 0.129. The longitudinal polar modes that screen most lie between 34 and 84 meV.", "Electrons, at a point near k = (0, 0.28, 0.5): the conductivity mass is 0.74, and α uses ⟨√m⟩² = 0.97. Summed over the polar modes, α is 1.95, and with a mean phonon of 65 meV the length √(ħ/2mω) is 7.8 Å. The polaron is bound by 130 meV, and its mass is 1.2. With the band's anisotropy, the coupling is taken to add to the polaron's mass as α = 2.44 would in a round band. By direction and band, the masses run from about 0.32 to 2.7 or more, so one mass stands for them only roughly.", "Holes, at the zone-boundary point k = (0, 0, 0.5): the conductivity mass is 1.2, and α uses ⟨√m⟩² = 1.5. Summed over the polar modes, α is 2.43, and with a mean phonon of 65 meV the length √(ħ/2mω) is 6.3 Å. The polaron is bound by 162 meV, and its mass is 2.2. With the band's anisotropy, the coupling is taken to add to the polaron's mass as α = 3.00 would in a round band. By direction and band, the masses run from about 0.54 to 4.1 or more, so one mass stands for them only roughly.", "The remaining notes are on the crystal's structure and ground state.", "The crystal's relaxation moved far from the starting structure.", "Another structure of this formula, one built by analogy with a form of Pb₃O₄, in space group P4_2/mbc, lies 73 meV per atom below the crystal."]}, "run_times": {"this_property": ["r²SCAN DFPT Γ-point phonons, permittivity and Born charges with their ground state (14 atoms, 84 k-points, further k-points of its own for the field's response): 32 s on 16 vCPUs (AMD EPYC).", "r²SCAN single point with band energies (14 atoms, 60 k-points, bands at 99 k-points): 5 s on 16 vCPUs (AMD EPYC).", "r²SCAN single point with band energies, 5 runs (14 atoms, 60 k-points): from 10 s (bands at 1 k-point) to 24 s (bands at 56 k-points) on 4 vCPUs (Intel Xeon), summing to 70 s.", "Together these used 15 vCPU-minutes."]}}